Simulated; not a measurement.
{"property": "binding energies and charge levels of a defect pair", "host": "zinc-blende GaAs", "formula": "GaAs", "space_group": "F-43m", "defect": "N on a site of As next to Si on a site of As", "symbol": "N_As–Si_As", "method": "The defects' values and the gaps are calculated by DFT, and not measured. The main ones are the hybrid HSE06's, with r²SCAN's beside them where those were obtained. The program is the DFT code, a plane-wave PAW code, at 420 eV, with one mean-value k-point in each supercell. In every functional the cell is held at r²SCAN's lattice, and the host's sites and the distances between them are r²SCAN's. At each charge r²SCAN relaxed many starts in the small cell (sites, bonds made or broken, spins and random moves), and the best of those in the main cell. HSE06 then relaxed the best few at the charges that might be stable, with further starts where a carrier might settle on one atom. In the main cell the lowest states' energies add r²SCAN's change from that k-point to a 2×2×2 mesh. Charged cells have Kumagai and Oba's correction (Phys. Rev. B 89, 195205), by our own code, with the static permittivity. Band edges are the perfect crystal's in the same functional, a hybrid's from a coarse mesh plus r²SCAN's change to a fine one, and they aren't shifted to the measured gap. As a check of the size, r²SCAN's lowest structures were relaxed again in the large cell. There is no spin–orbit coupling, dispersion term or vibrational energy. Each run's spin is collinear and fixed. Open shells with no net spin were tried only on dangling bonds in a covalent crystal, or where some moments had turned over by themselves. Holes on separate anions were mostly tried only with parallel spins, so their net spin is undecided.", "known_error": "Against 60 measured levels of pairs, most of them in Si and none a deep one in an oxide, this method's HSE06 missed by 0.09 eV on average and by at most 0.42, so close levels or spins may be in the wrong order, and 14 of the 60 came out metastable or at or beyond a band's edge. Against 18 measured binding energies HSE06 missed by 0.21 eV on average and by at most 0.74, nearly always binding too strongly. Other functionals' values weren't checked against measurements. Levels in wide-gap oxides and nitrides are probably less sure, since they move with the share of exact exchange. The large cell moved about 95% of r²SCAN's levels and bindings by 0.09 eV or less, though it tends to move a layered host's further. Searching 61 defects again, with three times the random moves, found a lower state in HSE06 for 5 of them, by 0.2 to 0.5 eV, and at 7 of 183 stable charges.", "definitions": "The two parts are nearest neighbours of their kinds of site, and an interstitial lies beside its partner or on an atom beside it. A binding energy is the separate parts' energy less the pair's, so it's positive where they attract. At a fixed charge the parts share it in the cheapest way that their counted states allow, which may leave a hole (h⁺) or an electron (e⁻) to the crystal. At a given Fermi level each has its own stable charge, and electrons come and go at that level. A neutral defect is the lowest of its neutral state and its charged ones with their carriers given to the crystal, at the band's edge or self-trapped. Each charge has the lowest sites, shape and spin that were found for it, so a level may join states on unlike sites. Levels are thermodynamic. Stable charges, structures and unlabelled values are HSE06's. A level at or just beyond an edge is of a localised state, and may lie inside the real gap, above all where HSE06's is too narrow. Another functional's values are for the same charges, from its own valence band, and may lie outside its own gap. They're left out where no such state was obtained in it, or its lowest isn't counted. A state isn't counted if a carrier has over 30% of its weight spread on the far half of the atoms, so shallow, hydrogen-like levels are missing, and such a donor or acceptor shows as charged across the gap. Nor is one in which the host breaks down at an extreme charge, by joining its anions with more holes than the parts bring or by further atoms leaving their sites, though most that have a milder charge's shape do count, as do most pairs with v_O at +2. Such states weren't searched in full. A state's energy is its cell's less the perfect cell's, with its electrons exchanged at the valence band's top and no reservoir for its atoms. Its nearest atoms are in Å from its middle. An atom's moment is the spin in its share of the cell, which can be a neighbour's dangling bond's. A small v is a vacancy.", "notes_with_values_in_HSE06_unless_they_name_another_method": [], "band_gap_eV": {"HSE06": 1.35, "r2SCAN": 0.96}, "binding_energies": {"at_fixed_charge": [{"reaction": "N_As(0) + Si_As(-1) → N_As–Si_As(-1)", "binding_eV": {"HSE06": 0.02, "r2SCAN": 0.02, "r2SCAN_in_the_large_cell": 0.02}}], "by_fermi_level_in_HSE06": [{"fermi_level": "the valence band's top", "reaction": "N_As(0) + Si_As(-1) → N_As–Si_As(-1)", "binding_eV": {"HSE06": 0.02}}, {"fermi_level": "mid-gap", "reaction": "N_As(0) + Si_As(-1) → N_As–Si_As(-1)", "binding_eV": {"HSE06": 0.02}}, {"fermi_level": "the conduction band's bottom", "reaction": "N_As(0) + Si_As(-1) → N_As–Si_As(-1)", "binding_eV": {"HSE06": 0.02}}], "between_neutral_defects_in_HSE06": {"binding_eV": {"HSE06": 0.02}, "with_their_carriers_in_the_crystal": ["N_As–Si_As(-1)", "Si_As(-1)"]}, "further_apart_in_r2SCAN": {"charge": -1, "about": "Some pairings beyond nearest neighbours, on the nearest pair's kinds of site, each relaxed once at its spin, with no search. A negative energy means that it's bound more strongly.", "pairings": [{"sites_apart_Å": 5.67, "energy_above_the_nearest_pair_eV": {"r2SCAN": 0.04}}]}}, "stable_charges_in_HSE06": [-1], "charge_transition_levels": [], "parts_alone": {"N_As": {"stable_charges_in_HSE06": [0], "charge_transition_levels": []}, "Si_As": {"stable_charges_in_HSE06": [-1], "charge_transition_levels": []}}, "states": [{"method": "HSE06, with r²SCAN's change to the finer mesh in its energy", "charge": -1, "stable_for_fermi_levels_eV": [0.0, 1.35], "net_spin_μB": 0, "structure": "One N lies on a 4-fold site of As, with 4 Ga at 2.04 to 2.10 Å. One Si lies on a 4-fold site of As, with 4 Ga at 2.37 to 2.42 Å. Those two atoms are 3.90 Å apart.", "energy_eV": {"HSE06": 8697.743}, "of_which_Kumagai_Oba_correction_eV": 0.148, "nearest_atoms": ["N 1.38 1.38 0.00", "Si -1.38 -1.38 0.00", "Ga 2.55 2.55 -1.19", "Ga 0.18 2.55 1.19", "Ga 2.55 0.17 1.19", "Ga 0.13 0.13 -1.13", "Ga -2.83 -0.10 1.37", "Ga -0.10 -2.83 1.37", "Ga -2.77 -2.77 -1.39"]}], "search": {"charges_tried": [-3, -2, -1, 0, 1], "r2SCAN_relaxations_in_the_small_cell": 189, "r2SCAN_relaxations_in_the_main_cell": 7, "HSE06_relaxations": 2}, "host_crystal": {"lattice": "relaxed in r²SCAN", "primitive_cell_Å": ["2.8335 -2.8335 0.0000", "-2.8335 0.0000 -2.8333", "2.8335 2.8335 0.0000"], "atoms_Å": ["Ga 0.0000 0.0000 0.0000", "As 1.4167 -1.4167 -1.4167"], "static_permittivity_in_r2SCAN_xx_yy_zz": [13.6, 13.6, 13.6], "supercells": {"small": {"atoms": 64, "nearest_image_Å": 11.3}, "main": {"atoms": 216, "nearest_image_Å": 17.0, "matrix": [[3, 6, 3], [3, 0, 3], [3, 0, -3]], "k_point": [0.23, -0.23, -0.25]}, "large": {"atoms": 440, "nearest_image_Å": 23.7}}}, "run_times": ["search of many r²SCAN relaxations, four at a time, in the small cell, 8 runs (64 atoms): 625 to 2,169 s each on 16 vCPUs (AMD EPYC, Intel Xeon).", "r²SCAN relaxation, in the main cell: 72 s on 32 vCPUs (AMD EPYC).", "r²SCAN relaxation, in the main cell, 8 runs: 6 to 24 s each on one H100.", "HSE06 band edges, in the primitive cell (2 atoms): 15 s on 32 vCPUs (AMD EPYC).", "r²SCAN band edges, in the primitive cell, 2 runs (2 atoms): 6 to 25 s each on 32 vCPUs (AMD EPYC).", "HSE06 relaxation, in the main cell, 3 runs: 16 to 43 s each on one H100.", "r²SCAN single point, in the main cell on 2×2×2 k-points: 273 s on 32 vCPUs (AMD EPYC).", "r²SCAN single point, in the main cell on 2×2×2 k-points, 6 runs: 11 to 20 s each on one H100.", "r²SCAN single point, in the main cell, 2 runs: 5 to 8 s each on one H100.", "r²SCAN relaxation, in the large cell, 2 runs: 14 to 17 s each on one H100."]}